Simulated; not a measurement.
{"material": "amorphous SiO₂/largely crystalline HfO₂ with an oxide layer of 75% Rb and 25% Mg", "family": "dipole layers between amorphous silica and largely crystalline hafnia", "design": {"dopant": "Rb", "codopant": "Mg", "share": 25}, "added_cations_1e14_per_cm2": {"Mg": 1.81, "Rb": 5.44}, "method": "Learned potentials made this structure. NEP89 quenched the two films, and PET-MAD relaxed them, and then, with every mass set to 25 u, melted the middle of the stack at 5000 K, held it at 3200 K for 4.5 ps, cooled it to 1400 K in 9 ps and then to 100 K, and relaxed it. r²SCAN at 500 eV (PAW, Γ point, dipole correction) then relaxed it for up to 12 steps, towards 0.12 eV/Å. Atoms tagged 0 stayed where the potentials put them, and those tagged 2 moved as one body. The undoped stacks' and crystalline oxides' values were calculated beforehand in the DFT code, with the same PAW files. A threshold shift is the vacuum step of a blank, which is the same stack with a layer of HfO₂, less this stack's.", "check_against_measurements": "This method missed its check: for six elements, differences between mean shifts were 0.32 V off, where 0.25 was allowed and predicting no change gives 0.44. That supports a large change's direction, and not its size. The other quantities are unchecked. No measured shift was compared for Rb.", "limits": "There is no silicon channel, gate metal or fixed charge, and the layer was put at the interface by hand. The potentials have no explicit long-range electrostatics. PET-MAD's energies favour large dipoles more than r²SCAN's do, so it probably exaggerates differences between layers. The slab's free faces can set its gap. The melt's height is fixed by an assumed volume for each oxide, which the added thickness mostly repeats.", "note": "This is one small glass. Its step scatters from glass to glass by 0.6 to 1.2 V, depending on the layer, so only the mean of many is a prediction. A state's shares are as the DFT code divides it among the atoms, and another division would give other shares.", "zero_of_the_shifts": "The blank only adds HfO₂ to HfO₂, which should shift nothing, yet its vacuum step lies 0.26 ± 0.05 V from that of the stack with no layer, for an unknown cause. So the zero of these shifts is unsure by about that much, and those from the blank were mostly more negative than the measured ones.", "threshold_shift_of_all_cells_V": {"mean": -1.719, "standard_error": 0.12, "cells": 122, "mean_from_the_stack_with_no_layer": -1.463}, "r2SCAN": {"vacuum_step_hafnia_less_silica_eV": 2.954, "slab_gap_eV": 1.268, "highest_filled_state_shares": {"Si": 0.0, "O": 0.95, "Hf": 0.04, "Rb": 0.0, "Mg": 0.0}, "lowest_empty_state_shares": {"Si": 0.38, "O": 0.61, "Hf": 0.0, "Rb": 0.01, "Mg": 0.0}, "threshold_shift_V": -3.575, "largest_force_left_eV_per_angstrom": 0.307, "dopants": {"Mg": {"effective_coordination_number": 3.84, "oxygen_bond_angstrom": 1.957, "share_of_its_oxygens_on_Si": 0.43, "share_of_its_oxygens_on_Hf": 0.57}, "Rb": {"effective_coordination_number": 4.47, "oxygen_bond_angstrom": 2.814, "share_of_its_oxygens_on_Si": 0.56, "share_of_its_oxygens_on_Hf": 0.44}}, "Si_O_Si_bridges": 46, "oxygens_on_one_Si": 4, "O_O_bonds": 0}, "structure_from_the_learned_potentials": {"cell_angstrom": [10.5, 10.5, 29.0], "elements": "Si O O Si Si O O O O Si O O O Si O Si O Si O O O O Si O Si Si Si Si O O Si O O O Si Si Si Si O O O O Si O O O Si O O O O O O O O Si O O O O O O O O O Si O Si O Si O Si O O O Hf O O Hf O Hf Hf Hf O O Hf Hf O Hf O O O Hf O Hf O O O O O Hf Hf O O Hf O Hf O O O O O O Hf Hf O O Hf O O O O O Hf O Hf O O O Hf O Hf O O O Hf Hf O O Hf O O O O Rb Mg O Rb O O O Rb Mg O Rb Rb Rb", "tags": "0111101011101010110111000111001100110100100001010011111111011110001000012122112121212112222112111121222122111121111221221211222222122112121121211111111111111", "positions_angstrom": [[6.169, 8.598, 8.396], [0.655, 0.043, 11.3], [9.688, 3.116, 9.744], [9.782, 10.028, 10.695], [9.257, 5.559, 13.322], [3.147, 6.063, 6.637], [3.239, 5.4, 10.526], [7.966, 6.501, 5.893], [5.545, 7.971, 9.821], [8.213, 7.922, 11.956], [0.372, 5.414, 13.604], [3.481, 0.656, 8.056], [8.07, 5.28, 14.291], [1.668, 5.991, 7.327], [6.626, 8.016, 12.305], [1.436, 3.488, 6.028], [2.261, 9.441, 12.994], [1.762, 0.36, 12.417], [7.749, 8.847, 8.587], [10.434, 2.917, 14.909], [5.051, 1.242, 10.081], [1.652, 7.331, 11.374], [9.06, 3.06, 6.373], [9.16, 4.525, 7.018], [2.323, 1.757, 8.244], [10.217, 3.866, 11.124], [4.02, 4.865, 11.819], [1.812, 6.108, 10.315], [2.502, 4.258, 5.015], [5.231, 5.897, 5.237], [8.86, 7.889, 9.238], [9.039, 4.691, 11.9], [0.892, 1.212, 8.766], [1.892, 6.64, 8.807], [5.421, 7.428, 11.371], [10.311, 2.049, 13.615], [6.396, 6.218, 6.381], [2.557, 7.935, 12.575], [6.425, 4.864, 7.318], [9.197, 1.808, 7.407], [9.17, 7.208, 13.005], [5.918, 7.503, 7.236], [6.14, 3.351, 6.741], [2.119, 2.193, 6.692], [5.834, 2.175, 7.81], [2.907, 2.672, 9.485], [3.899, 4.96, 5.664], [4.086, 7.995, 12.057], [10.445, 3.09, 5.433], [4.702, 3.563, 5.992], [2.323, 7.117, 13.951], [3.011, 1.148, 11.744], [0.7, 4.998, 10.539], [0.32, 2.812, 12.162], [5.377, 5.804, 11.702], [3.803, 2.098, 10.728], [4.489, 3.328, 11.535], [9.051, 0.659, 9.8], [7.493, 2.953, 5.858], [3.077, 4.863, 13.124], [8.246, 7.132, 10.536], [10.12, 8.779, 9.694], [8.976, 1.221, 13.453], [9.209, 6.753, 8.225], [0.376, 6.528, 6.406], [5.028, 0.92, 8.475], [8.705, 9.455, 11.768], [9.854, 1.72, 8.889], [5.696, 10.062, 7.975], [9.309, 6.097, 6.776], [1.32, 4.409, 7.388], [1.905, 5.513, 14.151], [7.403, 10.201, 22.168], [0.395, 0.765, 18.247], [2.149, 2.465, 23.933], [5.653, 3.837, 22.458], [9.103, 6.439, 20.079], [7.624, 0.887, 18.185], [3.905, 6.42, 23.561], [2.144, 8.878, 20.321], [2.153, 3.835, 22.46], [5.674, 10.191, 18.145], [9.152, 9.087, 22.46], [5.751, 4.867, 16.481], [5.656, 5.275, 23.984], [7.381, 2.19, 19.825], [0.405, 7.448, 19.839], [7.401, 7.675, 21.976], [0.405, 6.422, 23.561], [0.4, 7.674, 21.976], [9.153, 7.716, 23.934], [5.647, 8.824, 20.301], [2.144, 10.141, 18.748], [5.655, 0.025, 23.983], [2.209, 4.928, 18.814], [1.174, 1.044, 13.725], [0.476, 5.974, 18.418], [9.28, 3.604, 20.257], [2.15, 7.715, 23.936], [3.693, 0.86, 18.179], [2.152, 9.086, 22.462], [7.405, 6.422, 23.56], [3.898, 7.674, 21.977], [3.868, 8.857, 18.29], [0.403, 1.172, 23.558], [0.403, 10.199, 22.17], [0.429, 2.236, 19.792], [7.423, 6.171, 18.153], [5.659, 1.067, 19.772], [2.037, 4.976, 15.622], [0.399, 2.423, 21.974], [3.86, 3.588, 18.375], [9.196, 4.808, 16.698], [9.089, 4.954, 18.658], [7.329, 7.523, 19.789], [9.153, 0.025, 23.984], [3.896, 2.423, 21.974], [5.602, 4.847, 18.462], [0.405, 4.951, 22.171], [2.154, 0.024, 23.984], [2.133, 3.608, 20.356], [5.65, 2.466, 23.929], [5.663, 6.318, 19.966], [3.968, 7.508, 19.834], [2.156, 5.274, 23.985], [3.903, 1.172, 23.559], [9.15, 2.466, 23.93], [3.903, 4.95, 22.17], [5.651, 7.716, 23.932], [9.153, 3.837, 22.458], [9.19, 1.094, 20.173], [7.404, 1.173, 23.557], [3.902, 10.199, 22.17], [2.13, 1.076, 20.164], [2.188, 6.378, 20.224], [5.652, 9.087, 22.459], [3.936, 2.178, 19.817], [7.398, 2.426, 21.973], [5.609, 3.539, 20.325], [9.162, 10.151, 18.781], [9.154, 5.275, 23.984], [9.162, 8.895, 20.344], [7.404, 4.952, 22.168], [0.387, 8.803, 18.289], [6.429, 0.156, 13.614], [7.525, 5.519, 16.154], [7.446, 8.9, 18.293], [6.995, 3.901, 10.226], [7.376, 3.63, 18.465], [3.812, 6.106, 18.284], [0.71, 3.482, 18.181], [10.328, 9.433, 15.243], [0.38, 4.081, 16.304], [5.657, 10.42, 16.252], [7.725, 2.437, 15.92], [4.402, 7.362, 15.972], [3.695, 2.48, 15.916]]}, "structure_after_r2SCAN": {"cell_angstrom": [10.5, 10.5, 29.0], "elements": "Si O O Si Si O O O O Si O O O Si O Si O Si O O O O Si O Si Si Si Si O O Si O O O Si Si Si Si O O O O Si O O O Si O O O O O O O O Si O O O O O O O O O Si O Si O Si O Si O O O Hf O O Hf O Hf Hf Hf O O Hf Hf O Hf O O O Hf O Hf O O O O O Hf Hf O O Hf O Hf O O O O O O Hf Hf O O Hf O O O O O Hf O Hf O O O Hf O Hf O O O Hf Hf O O Hf O O O O Rb Mg O Rb O O O Rb Mg O Rb Rb Rb", "tags": "0111101011101010110111000111001100110100100001010011111111011110001000012122112121212112222112111121222122111121111221221211222222122112121121211111111111111", "positions_angstrom": [[6.169, 8.598, 8.396], [0.726, 0.091, 11.233], [9.773, 3.116, 9.748], [9.843, 10.051, 10.69], [9.448, 5.541, 13.358], [3.147, 6.063, 6.637], [3.348, 5.461, 10.46], [7.966, 6.501, 5.893], [5.592, 7.982, 9.813], [8.321, 7.921, 11.99], [0.588, 5.51, 13.521], [3.481, 0.656, 8.056], [8.306, 5.189, 14.353], [1.668, 5.991, 7.327], [6.73, 8.048, 12.304], [1.436, 3.488, 6.028], [2.364, 9.52, 12.916], [1.772, 0.42, 12.418], [7.749, 8.847, 8.587], [10.62, 3.11, 14.891], [5.05, 1.253, 10.066], [1.759, 7.381, 11.365], [9.06, 3.06, 6.373], [9.16, 4.525, 7.018], [2.323, 1.757, 8.244], [10.36, 3.891, 11.117], [4.144, 4.926, 11.747], [1.897, 6.146, 10.331], [2.502, 4.258, 5.015], [5.231, 5.897, 5.237], [8.888, 7.913, 9.238], [9.199, 4.701, 11.914], [0.892, 1.212, 8.766], [1.892, 6.64, 8.807], [5.53, 7.462, 11.376], [10.443, 2.236, 13.596], [6.396, 6.218, 6.381], [2.671, 8.012, 12.561], [6.425, 4.864, 7.318], [9.197, 1.808, 7.407], [9.248, 7.177, 13.024], [5.918, 7.503, 7.236], [6.14, 3.351, 6.741], [2.119, 2.193, 6.692], [5.834, 2.175, 7.81], [2.932, 2.697, 9.445], [3.899, 4.96, 5.664], [4.193, 8.022, 12.031], [10.445, 3.09, 5.433], [4.702, 3.563, 5.992], [2.495, 7.215, 13.945], [3.021, 1.231, 11.745], [0.785, 5.032, 10.464], [0.624, 2.932, 12.136], [5.52, 5.827, 11.624], [3.819, 2.136, 10.719], [4.558, 3.376, 11.453], [9.054, 0.657, 9.793], [7.493, 2.953, 5.858], [3.233, 4.957, 13.05], [8.328, 7.153, 10.549], [10.148, 8.823, 9.64], [9.008, 1.705, 13.194], [9.209, 6.753, 8.225], [0.376, 6.528, 6.406], [5.028, 0.92, 8.475], [8.836, 9.45, 11.804], [9.854, 1.72, 8.889], [5.696, 10.062, 7.975], [9.309, 6.097, 6.776], [1.32, 4.409, 7.388], [2.104, 5.609, 14.111], [7.973, 11.065, 22.163], [0.96, 1.64, 18.277], [2.719, 3.329, 23.929], [6.224, 4.701, 22.454], [9.697, 7.234, 20.03], [8.151, 1.686, 18.24], [4.475, 7.284, 23.556], [2.708, 9.703, 20.314], [2.723, 4.699, 22.456], [6.228, 10.976, 18.291], [9.722, 9.951, 22.456], [6.147, 5.608, 16.497], [6.226, 6.139, 23.98], [7.956, 3.066, 19.81], [0.977, 8.303, 19.869], [7.972, 8.539, 21.972], [0.975, 7.286, 23.556], [0.97, 8.538, 21.972], [9.723, 8.58, 23.93], [6.215, 9.677, 20.223], [2.702, 10.996, 18.766], [6.225, 0.889, 23.979], [2.733, 5.753, 18.809], [1.118, 1.045, 13.707], [1.063, 6.896, 18.337], [9.783, 4.453, 20.244], [2.72, 8.579, 23.932], [4.278, 1.688, 18.22], [2.722, 9.95, 22.458], [7.975, 7.286, 23.556], [4.468, 8.538, 21.973], [4.386, 9.671, 18.293], [0.973, 2.036, 23.554], [0.973, 11.063, 22.166], [0.966, 3.055, 19.86], [8.001, 6.934, 18.113], [6.221, 1.937, 19.817], [2.31, 5.094, 15.565], [0.969, 3.287, 21.97], [4.38, 4.415, 18.395], [9.882, 5.652, 16.572], [9.718, 5.764, 18.618], [7.924, 8.323, 19.772], [9.723, 0.889, 23.98], [4.466, 3.287, 21.97], [6.132, 5.674, 18.504], [0.975, 5.815, 22.167], [2.724, 0.888, 23.98], [2.67, 4.443, 20.341], [6.22, 3.33, 23.925], [6.221, 7.17, 19.944], [4.506, 8.342, 19.837], [2.726, 6.138, 23.981], [4.474, 2.037, 23.554], [9.72, 3.33, 23.926], [4.473, 5.814, 22.166], [6.221, 8.58, 23.928], [9.723, 4.701, 22.454], [9.738, 1.926, 20.191], [7.974, 2.037, 23.553], [4.472, 11.063, 22.166], [2.692, 1.909, 20.186], [2.735, 7.187, 20.221], [6.222, 9.951, 22.455], [4.485, 3.015, 19.844], [7.969, 3.29, 21.969], [6.214, 4.412, 20.268], [9.73, 10.993, 18.794], [9.724, 6.139, 23.98], [9.747, 9.71, 20.332], [7.974, 5.816, 22.164], [0.966, 9.657, 18.314], [6.908, 0.201, 13.866], [8.006, 5.834, 16.229], [8.064, 9.691, 18.293], [7.124, 3.778, 10.428], [7.975, 4.42, 18.305], [4.342, 6.928, 18.278], [1.108, 4.345, 18.257], [10.953, 8.193, 16.063], [0.69, 4.256, 16.337], [6.188, 11.107, 16.358], [7.963, 2.79, 15.861], [4.941, 8.169, 16.027], [4.462, 3.28, 15.989]]}, "run_times": ["melt and quench of 2 cells with the learned potential PET-MAD, 64 runs (157 atoms): 2,213 to 6,063 s each on 4 vCPUs (AMD EPYC, Intel Xeon).", "r²SCAN relaxation, 122 runs (157 atoms): 121 to 1,077 s each on 16 vCPUs (AMD EPYC, Intel Xeon).", "HSE06 single point, 4 runs (157 atoms): 434 to 821 s each on 16 vCPUs (AMD EPYC, Intel Xeon)."]}